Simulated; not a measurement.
{"film": "amorphous In–Ge oxide (In:Ge = 5:1)", "defect": "one added H", "series": "Added H atoms in amorphous In–Ge oxide (In:Ge = 5:1), from site to site", "method": "Plane-wave PAW DFT in our DFT code, at the one k-point (¼, ¼, ¼) and at the film's own fixed lattice. r²SCAN found the structures, with the middle of a smooth cutoff at 330 eV in the searches and then at 540 eV. HSE06, DD-PBE0 and HISS are single points at those structures, at 510 eV. DD-PBE0 has 1/ε∞ = 0.26 of exact exchange, by the film's calculated ε∞, and HISS is a double range-separated hybrid. An even number of electrons was relaxed without spin, and then tested for a lower magnetic state in r²SCAN, but in the hybrids only at saddles with a narrow gap. \"HSE06, relaxed\" is no single point, but has each structure converged again in HSE06. At each charge DFT relaxed starting structures about the site, and for a full shell that stayed there a learned potential proposed more. The lowest form at the site was taken, which needn't be the lowest in the cell. Where hops were searched, it then settled, step by step, into any lower minimum that it reaches with its electrons kept, either over less than 0.2 eV or, if that minimum is no hop away, by a way no higher than its lowest hop. Values are for the settled form unless they say otherwise. H was searched throughout one sphere, of radius 3.5 Å about an O, so its forms lie at different places. At +1 it's a hydroxyl. At −1 it was searched as H⁻ on metal, and separately as a hydroxyl beside two electrons that metals trap within 4.2 Å of the H, and a level takes the lower of those in each method unless it says otherwise. That second search mostly began by drawing two metals together as the O between them made way, or by making room for a lone pair on any Sn, Sb or Ge. It had no learned potential, hops or settling, so how fast its form arises is unknown, and charge 0 wasn't started from it. A hop moves an O or H by over 1.5 Å to another site, or changes what an H is bonded to. It keeps any trapped electrons at every minimum and saddle on its way, and in r²SCAN has a barrier back of at least 0.15 eV. Its barrier is r²SCAN's highest saddle over the start, with no zero-point energy or correction for images. Where it has several, those within 0.1 eV of that one were tested too, and some lower ones, as where its prefactor is large. Its rate adds the waiting time over any of them that lengthens the wait by a quarter or more in some method. An untested one may still be the slowest. A rate is along that one way, and counts no time in any minimum but the start. A hop's end may fall further. A single hop may be undone, so these aren't the activation energies of diffusion. Climbing-image nudged elastic bands (NEBs) ran towards the likeliest neighbouring minima. A saddle was sought at each hump, and any that converged was relaxed down both sides, until saddles, or NEBs with no hump, joined the two ends, or a few rounds had run. The lowest hops found are given, with each sort of end in turn. Rates are from harmonic transition-state theory with quantum modes and no thermal expansion, times Skodje and Truhlar's tunnelling factor for a parabolic barrier. A prefactor is one saddle's rate divided by exp(−barrier/kT), so it includes the zero-point energy, which the barrier leaves out. Every method's rate has r²SCAN's prefactor, in which any other mode within 15 cm⁻¹ of zero counts as 15. The modes are the whole cell's, at the lower cutoff. Structures and charges are r²SCAN's. A metal counts as bonded to O and to H within 2.65 and 2.45 Å for In and 2.35 and 2.1 Å for Ge. A bond to O is broken or made if it passes that by 0.15 Å on both sides. Coordinates are in Å from the O, the vacant site, the H or the middle of two H.", "film's_making": "The film is modelled by 6 cubic and periodic cells of 155 atoms, with no surface and no hydrogen of their own. They're fully oxidised (In at +3, Ge at +4), so no cation dopes them, and they have no carriers. A learned potential cooled each from a melt, at 30 K/ps from 1,900 to 700 K, at no pressure. Its cations began mixed at random, and cells so small can't show whether they would separate. 1 more of this film's cells was dropped for beginning to crystallise. r²SCAN relaxed the cells to zero pressure, though a cube keeps a shear stress, mostly of 1 to 2 GPa, and aged them: it put a vacancy (neutral, and +2) or a proton at each O, or a hydride beside each metal atom, relaxed, undid that and relaxed again, and kept forms that were over 0.04 eV lower with no O–O or metal–metal bond. A wider search can still find lower ones. A sputtered or ALD film isn't made so, and its structure may differ.", "known_errors": "A random sample of defects was repeated, across some tens of amorphous oxides of In or Sn with various other cations. At the same structures, 55 r²SCAN barriers differed in VASP by 0.04 eV (root mean square; 5% of their mean). Against the RPA at the same structures, 227 barriers differed by 14% of their mean in r²SCAN, 8% in HSE06, 7% in DD-PBE0 and 18% in HISS (root mean squares). On average r²SCAN's were 7% lower, and HISS's 7% higher. The following tests are of the same methods in amorphous In–Ga–Zn oxides, and not in this film. At 34 sites r²SCAN's search was repeated with twice the effort and another seed. Of their 50 lowest barriers, 37 stayed within 0.05 eV. The rest moved by a median of 24%, and three several-fold, mostly as the defect began in another form. At the full cutoff and with opposite finite differences, 12 hops' r²SCAN prefactors moved by 0.08 of a decade (root mean square; 20%), but the harmonic approximation itself wasn't tested. Converged again in cells eight times as large, in r²SCAN at the lower cutoff, 61 barriers moved by 0.10 eV (root mean square; 12% of their mean), and most where the defect rearranges the film widely. Nine more had saddles whose filled level lay over r²SCAN's conduction edge or within 0.3 eV of it, and at least four of those ionised. Even with their electrons kept at the defect, the nine fell by 25% on average (17% in HSE06 at those structures), and two by over 75%. ", "lab_check": "Nothing that this method gives for defects in this film has been checked against measurements. Against six measured amorphous oxides with Sn or Mg, HSE06's gaps were on average 31% too narrow, and HISS's and DD-PBE0's 12 and 15% off (root mean squares). What follows is of the same method in oxides of In, Ga and Zn alone. We found no measurement of single hops in a film, or of H⁻'s, so only H⁺'s long-range diffusion was tested. For H⁺ in crystalline In₂O₃, HSE06's diffusivity at 450 °C was 6 times the measured one, within our bar of 30 times, but its activation energy was 44% (0.21 eV) too high, which misses our bar of 25%. In amorphous InGaZnO₄, HSE06's diffusivity (a geometric mean of eight cells) was off from four measured ones by a factor of 12 (from the logarithms' root mean square), within the bar of 30, being about 12 times too low at 100 °C and 19 times too high at 400. Its activation energy was 54% (0.44 eV) over the slope through those four, which misses the bar of 25%, and the other methods' were 46 to 68% over. The search was widened after the first comparison, in which HSE06 had a factor of 14 and 61%. The four are from one study, by way of a later paper's figure, of films rich in H whose ratio we took to be 1:1:1, and don't lie on one line: deuterium's slope up to 200 °C is 0.89 eV, and H's from 300 °C is 1.29. In crystalline ZnO, where we set no bar as measured slopes disagree, HSE06's diffusivity at 300 °C was about 85 times two measured ones, which traps may lower. Models of films' anneals and transistors' drift that were built on like calculations have missed their tests against measurements.", "cell": {"atoms": "In50 Ge10 O95", "side_Å": 12.81, "film's_density_g/cm³": 6.45}, "site": "cell 3, site 142, an O that was chosen at random, apart from its cell's others", "charges": [{"charge": "+1", "start": {"hydrogen_is": "a hydroxyl", "hydrogen": [{"nearest_O_Å": 0.986, "next_O_Å": 1.85, "between_those_O_Å": 2.76, "nearest_O's_metals": "In at 2.21 Å (6 O), In at 2.23 Å (5 O), In at 2.29 Å (6 O)", "Bader_charge_e": 0.59}]}, "search": "15 relaxations at neighbouring places, 43 NEBs and 62 saddles", "hops": [{"hop": "the proton moves to another O", "saddles_on_the_way": 2, "H_moves_Å": [2.89], "film's_change": {"furthest_move": "O by 0.56 Å", "move_over_0.5_Å": "1 O"}, "saddle": {"its_unstable_mode_moves_most": "H", "hydrogen": [{"nearest_O_Å": 1.149, "next_O_Å": 1.33, "between_those_O_Å": 2.41, "nearest_O's_metals": "In at 2.12 Å (5 O), In at 2.16 Å (6 O), In at 2.18 Å (5 O)", "Bader_charge_e": 0.62}], "atoms_within_3.5_Å_of_the_moving_H_xyz": "H 0.00 0.00 0.00; O 0.08 0.89 -0.72; O 0.02 -1.29 0.30; In -0.07 -0.79 -2.06; In 2.21 1.33 -0.62; O 2.21 -0.74 -1.29; In -0.50 -1.71 2.33; O -1.30 2.40 1.30; In -0.81 2.80 -0.91; O 1.58 2.49 1.10; O -0.16 0.13 3.26; O -2.13 -0.52 -2.43; In 2.96 -1.54 0.79; In 0.28 2.06 2.73; In 0.28 -3.44 -0.10", "imaginary_wavenumber_cm⁻¹": 866}, "end": {"hydrogen_is": "a hydroxyl", "hydrogen": [{"nearest_O_Å": 0.973, "next_O_Å": 2.15, "between_those_O_Å": 2.72, "nearest_O's_metals": "In at 2.12 Å (5 O), In at 2.20 Å (6 O), In at 2.25 Å (5 O)", "Bader_charge_e": 0.6}]}, "end_over_the_start_eV": {"r²SCAN": 0.19, "HSE06": 0.26, "DD-PBE0": 0.26, "HISS": 0.3, "HSE06, relaxed": 0.27}, "barrier_eV": {"r²SCAN": 0.38, "HSE06": 0.44, "DD-PBE0": 0.45, "HISS": 0.52, "HSE06, relaxed": 0.44}, "barrier's_range_across_methods": {"eV": 0.14, "percent_of_their_mean": 30}, "zero-point_change_eV": -0.15, "rates": {"100 °C": {"prefactor_THz": 1500.0, "log10_of_the_rate_per_second": {"r²SCAN": 10.0, "HSE06": 9.2, "DD-PBE0": 9.1, "HISS": 8.2, "HSE06, relaxed": 9.2}, "range_in_decades": 1.8, "H's_rate_over_D's": 3.7}, "250 °C": {"prefactor_THz": 450.0, "log10_of_the_rate_per_second": {"r²SCAN": 11.0, "HSE06": 10.4, "DD-PBE0": 10.3, "HISS": 9.7, "HSE06, relaxed": 10.4}, "range_in_decades": 1.3, "H's_rate_over_D's": 2.6}, "400 °C": {"prefactor_THz": 250.0, "log10_of_the_rate_per_second": {"r²SCAN": 11.5, "HSE06": 11.1, "DD-PBE0": 11.0, "HISS": 10.5, "HSE06, relaxed": 11.1}, "range_in_decades": 1.0, "H's_rate_over_D's": 2.2}}}, {"hop": "the proton moves to another O", "saddles_on_the_way": 2, "at_the_highest": "H turns on its O", "H_moves_Å": [3.56], "film's_change": {"furthest_move": "O by 0.64 Å", "move_over_0.5_Å": "1 O", "bonds_broken": "1 In–O"}, "saddle": {"its_unstable_mode_moves_most": "H", "hydrogen": [{"nearest_O_Å": 0.972, "next_O_Å": 1.95, "between_those_O_Å": 2.6, "nearest_O's_metals": "In at 1.98 Å (5 O), In at 2.12 Å (6 O)", "Bader_charge_e": 0.61}], "atoms_within_3.5_Å_of_the_moving_H_xyz": "H 0.00 0.00 0.00; O -0.37 -0.82 -0.37; O 1.64 0.00 1.05; In 1.41 -1.89 0.09; O 0.39 2.21 -0.91; In -2.35 -0.67 -0.39; In 1.98 1.95 0.53; O -2.47 1.66 -0.80; Ge -1.19 2.83 -0.49; O 2.07 -1.73 -1.91; O -2.67 0.80 1.82", "imaginary_wavenumber_cm⁻¹": 254}, "end": {"hydrogen_is": "a hydroxyl", "hydrogen": [{"nearest_O_Å": 1.013, "next_O_Å": 1.61, "between_those_O_Å": 2.62, "nearest_O's_metals": "In at 2.06 Å (5 O), In at 2.18 Å (6 O), In at 2.62 Å (5 O)", "Bader_charge_e": 0.63}]}, "end_over_the_start_eV": {"r²SCAN": 0.19, "HSE06": 0.25, "DD-PBE0": 0.25, "HISS": 0.32, "HSE06, relaxed": 0.24}, "barrier_eV": {"r²SCAN": 0.93, "HSE06": 0.94, "DD-PBE0": 0.94, "HISS": 0.93, "HSE06, relaxed": 0.95}, "barrier's_range_across_methods": {"eV": 0.02, "percent_of_their_mean": 2}, "zero-point_change_eV": -0.03, "rates": {"100 °C": {"prefactor_THz": 53.0, "log10_of_the_rate_per_second": {"r²SCAN": 1.1, "HSE06": 1.0, "DD-PBE0": 1.0, "HISS": 1.1, "HSE06, relaxed": 0.9}, "range_in_decades": 0.3, "H's_rate_over_D's": 1.3}, "250 °C": {"prefactor_THz": 57.0, "log10_of_the_rate_per_second": {"r²SCAN": 4.8, "HSE06": 4.7, "DD-PBE0": 4.7, "HISS": 4.8, "HSE06, relaxed": 4.6}, "range_in_decades": 0.2, "H's_rate_over_D's": 1.3}, "400 °C": {"prefactor_THz": 60.0, "log10_of_the_rate_per_second": {"r²SCAN": 6.8, "HSE06": 6.7, "DD-PBE0": 6.7, "HISS": 6.8, "HSE06, relaxed": 6.7}, "range_in_decades": 0.1, "H's_rate_over_D's": 1.3}}}, {"hop": "the proton moves to another O", "saddles_on_the_way": 2, "H_moves_Å": [3.43], "film's_change": {"furthest_move": "O by 0.81 Å", "move_over_0.5_Å": "1 O", "bonds_broken": "1 In–O"}, "saddle": {"its_unstable_mode_moves_most": "H", "hydrogen": [{"nearest_O_Å": 1.2, "next_O_Å": 1.25, "between_those_O_Å": 2.45, "nearest_O's_metals": "In at 2.17 Å (5 O), In at 2.22 Å (6 O), In at 2.39 Å (6 O)", "Bader_charge_e": 0.57}], "atoms_within_3.5_Å_of_the_moving_H_xyz": "H 0.00 0.00 0.00; O 0.74 -0.22 0.92; O -0.75 0.16 -0.99; In -2.02 -0.12 0.72; In 1.81 0.10 -1.20; O 1.18 -1.90 -1.38; O -1.47 -2.24 0.25; In -0.93 -1.81 -1.77; O -1.46 1.72 1.53; In 0.36 -2.36 1.35; In 0.31 1.12 2.57; O 2.17 2.15 -0.95; O -1.62 -1.15 2.54; O 0.96 0.90 -3.09", "imaginary_wavenumber_cm⁻¹": 926}, "end": {"hydrogen_is": "a hydroxyl", "hydrogen": [{"nearest_O_Å": 0.981, "next_O_Å": 1.94, "between_those_O_Å": 2.89, "nearest_O's_metals": "In at 2.23 Å (5 O), In at 2.31 Å (5 O), In at 2.47 Å (5 O)", "Bader_charge_e": 0.54}]}, "end_over_the_start_eV": {"r²SCAN": 0.93, "HSE06": 0.96, "DD-PBE0": 0.97, "HISS": 1.02, "HSE06, relaxed": 0.92}, "barrier_eV": {"r²SCAN": 1.09, "HSE06": 1.11, "DD-PBE0": 1.12, "HISS": 1.21, "HSE06, relaxed": 1.1}, "barrier's_range_across_methods": {"eV": 0.12, "percent_of_their_mean": 11}, "zero-point_change_eV": -0.13, "rates": {"100 °C": {"prefactor_THz": 990.0, "log10_of_the_rate_per_second": {"r²SCAN": 0.2, "HSE06": 0.0, "DD-PBE0": -0.2, "HISS": -1.4, "HSE06, relaxed": 0.1}, "range_in_decades": 1.6, "H's_rate_over_D's": 3.2}, "250 °C": {"prefactor_THz": 360.0, "log10_of_the_rate_per_second": {"r²SCAN": 4.0, "HSE06": 3.9, "DD-PBE0": 3.7, "HISS": 2.8, "HSE06, relaxed": 3.9}, "range_in_decades": 1.2, "H's_rate_over_D's": 2.4}, "400 °C": {"prefactor_THz": 210.0, "log10_of_the_rate_per_second": {"r²SCAN": 6.1, "HSE06": 6.0, "DD-PBE0": 5.9, "HISS": 5.2, "HSE06, relaxed": 6.1}, "range_in_decades": 0.9, "H's_rate_over_D's": 2.1}}}]}, {"charge": "−1", "start": {"hydrogen_is": "H on metal", "hydrogen": [{"nearest_O_Å": 2.297, "its_metals": "In at 1.71 Å (4 O)", "Bader_charge_e": -0.32}]}, "search": "22 relaxations at neighbouring places, 12 NEBs and 16 saddles", "ionising": "It can give electrons to the conduction band, as it becomes a hydroxyl. In r²SCAN the lowest such way found has its top 0.57 eV over the start. That is only an upper bound, and has no rate, since the band lies well over its true edge at this k-point. That way is lower than any hop that was found at this charge, so in r²SCAN it would probably ionise first.", "hops": [{"hop": "from H on metal to a hydroxyl", "saddles_on_the_way": 1, "H_moves_Å": [3.01], "film's_change": {"furthest_move": "O by 0.98 Å", "move_over_0.5_Å": "1 O", "bonds_broken": "1 In–O", "bonds_made": "1 In–O"}, "saddle": {"its_unstable_mode_moves_most": "H", "hydrogen": [{"nearest_O_Å": 1.639, "its_metals": "In at 1.73 Å (3 O), In at 2.35 Å (6 O)", "Bader_charge_e": -0.07}], "atoms_within_3.5_Å_of_the_moving_H_xyz": "H 0.00 0.00 0.00; O 0.49 -1.54 0.27; In -0.84 1.22 -0.88; In 2.29 -0.49 -0.24; O -0.30 0.00 2.60; O -2.16 -1.89 0.32; In -0.74 -2.55 -1.13; O 2.57 1.38 0.67; O -1.55 2.41 1.55; O -3.00 0.99 -0.80; O -1.24 0.99 -2.90; In -1.61 -1.74 2.34; Ge -1.57 1.18 2.83", "imaginary_wavenumber_cm⁻¹": 358}, "end": {"hydrogen_is": "a hydroxyl", "hydrogen": [{"nearest_O_Å": 0.984, "next_O_Å": 1.75, "between_those_O_Å": 2.68, "nearest_O's_metals": "In at 2.18 Å (6 O), In at 2.20 Å (5 O), In at 2.27 Å (7 O)", "Bader_charge_e": 0.61}], "trapped_electrons": {"of_the_highest_filled_level": "In with 3 O has 39% (and gains 0.92 e)"}}, "end_over_the_start_eV": {"r²SCAN": -0.69, "HSE06": -0.69, "DD-PBE0": -0.67, "HISS": -0.52, "HSE06, relaxed": -0.69}, "barrier_eV": {"r²SCAN": 0.61, "HSE06": 0.66, "DD-PBE0": 0.67, "HISS": 0.78, "HSE06, relaxed": 0.67}, "barrier's_range_across_methods": {"eV": 0.18, "percent_of_their_mean": 26}, "zero-point_change_eV": -0.05, "rates": {"100 °C": {"prefactor_THz": 9.2, "log10_of_the_rate_per_second": {"r²SCAN": 4.8, "HSE06": 4.1, "DD-PBE0": 3.9, "HISS": 2.4, "HSE06, relaxed": 3.9}, "range_in_decades": 2.4, "H's_rate_over_D's": 1.6}, "250 °C": {"prefactor_THz": 6.8, "log10_of_the_rate_per_second": {"r²SCAN": 7.0, "HSE06": 6.5, "DD-PBE0": 6.4, "HISS": 5.3, "HSE06, relaxed": 6.4}, "range_in_decades": 1.7, "H's_rate_over_D's": 1.4}, "400 °C": {"prefactor_THz": 5.8, "log10_of_the_rate_per_second": {"r²SCAN": 8.2, "HSE06": 7.8, "DD-PBE0": 7.7, "HISS": 6.9, "HSE06, relaxed": 7.8}, "range_in_decades": 1.3, "H's_rate_over_D's": 1.4}}, "notes": ["At the end, in r²SCAN, the highest filled level lies over the conduction edge or within 0.3 eV of it, so in a larger cell the band may take its electrons."]}, {"hop": "H moves among the metals", "saddles_on_the_way": 1, "H_moves_Å": [3.2], "film's_change": {"furthest_move": "O by 1.55 Å", "move_over_0.5_Å": "1 O", "bonds_broken": "1 In–O", "bonds_made": "1 In–O"}, "saddle": {"its_unstable_mode_moves_most": "H", "hydrogen": [{"nearest_O_Å": 2.084, "its_metals": "In at 1.73 Å (5 O)", "Bader_charge_e": -0.31}], "atoms_within_3.5_Å_of_the_moving_H_xyz": "H 0.00 0.00 0.00; In 1.39 -0.89 -0.51; O -2.00 0.58 -0.14; O 1.86 0.37 1.38; Ge -1.70 0.10 -1.82; O -0.31 -0.76 -2.40; In 1.33 2.26 0.88; O 1.27 2.37 -1.28; O 1.09 -2.91 -0.17; O -0.68 2.98 1.12; O -1.79 1.80 -2.32; In -3.13 0.04 1.50", "imaginary_wavenumber_cm⁻¹": 174}, "end": {"hydrogen_is": "H on metal", "hydrogen": [{"nearest_O_Å": 2.254, "its_metals": "Ge at 1.60 Å (4 O), In at 2.18 Å (4 O)", "Bader_charge_e": -0.43}]}, "end_over_the_start_eV": {"r²SCAN": 0.72, "HSE06": 0.78, "DD-PBE0": 0.79, "HISS": 0.9, "HSE06, relaxed": 0.77}, "barrier_eV": {"r²SCAN": 1.4, "HSE06": 1.49, "DD-PBE0": 1.5, "HISS": 1.63, "HSE06, relaxed": 1.5}, "barrier's_range_across_methods": {"eV": 0.23, "percent_of_their_mean": 15}, "zero-point_change_eV": -0.04, "rates": {"100 °C": {"prefactor_THz": 62.0, "log10_of_the_rate_per_second": {"r²SCAN": -5.0, "HSE06": -6.3, "DD-PBE0": -6.5, "HISS": -8.2, "HSE06, relaxed": -6.4}, "range_in_decades": 3.1, "H's_rate_over_D's": 1.3}, "250 °C": {"prefactor_THz": 57.0, "log10_of_the_rate_per_second": {"r²SCAN": 0.3, "HSE06": -0.6, "DD-PBE0": -0.7, "HISS": -1.9, "HSE06, relaxed": -0.7}, "range_in_decades": 2.2, "H's_rate_over_D's": 1.3}, "400 °C": {"prefactor_THz": 55.0, "log10_of_the_rate_per_second": {"r²SCAN": 3.3, "HSE06": 2.6, "DD-PBE0": 2.5, "HISS": 1.6, "HSE06, relaxed": 2.5}, "range_in_decades": 1.7, "H's_rate_over_D's": 1.2}}}]}], "note_on_the_runs": "A run of rough relaxations has up to four, with the time of all and the steps of the longest.", "run_times": ["rough r²SCAN relaxations of a search, in our DFT code, 10 runs (156 atoms): 163 to 874 s each on 4 vCPUs (AMD EPYC, Intel Xeon).", "rough r²SCAN bands, with their saddles and descents, in our DFT code, 55 runs (156 atoms): 224 to 6,005 s each on 4 vCPUs (AMD EPYC, Intel Xeon).", "r²SCAN saddle search and single point, in our DFT code, 6 runs (156 atoms): 391 to 752 s each on 8 vCPUs (Intel Xeon).", "single points in HSE06, DD-PBE0, HISS, with the search for lower states, in our DFT code, 8 runs (156 atoms): 592 to 1,701 s each on 16 vCPUs (AMD EPYC, Intel Xeon).", "HSE06 saddle search and single point, in our DFT code, 5 runs (156 atoms): 616 to 2,226 s each on 16 vCPUs (AMD EPYC, Intel Xeon).", "r²SCAN relaxation and single point, in our DFT code, 5 runs (156 atoms): 330 to 682 s each on 8 vCPUs (Intel Xeon).", "single points in HSE06, DD-PBE0, HISS, with the search for lower states, in our DFT code, 2 runs (156 atoms): 43 to 64 s each on one H100.", "HSE06 relaxation and single point, in our DFT code, 3 runs (156 atoms): 31 to 37 s each on one H100.", "the whole cell's rough r²SCAN force constants, by finite differences, in our DFT code, 8 runs (156 atoms): 164 to 217 s each on one H100.", "HSE06 relaxation and single point, in our DFT code, 2 runs (156 atoms): 583 to 920 s each on 16 vCPUs (Intel Xeon).", "single points in r²SCAN, HSE06, DD-PBE0, HISS, with the search for lower states, in our DFT code, 2 runs (156 atoms): 39 to 60 s each on one H100."]}